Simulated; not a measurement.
{"formula": "Y2SnS4", "space_group": "Fd-3m", "property": "orbital make-up of the electronic states", "method": {"name": "r²SCAN+rVV10, with Löwdin's projections of the states", "program": "our DFT code", "known_error": "In our tests on 61 crystals, our DFT code and VASP agreed within 0.05 eV on a centre and 1 point on a share nine times in ten, but another choice of orbitals often changes a share by 10 to 60% of itself, and typically moves a centre by 0.1 eV, or by 0.3 for an early metal's d and 0.7 for a metal's p."}, "notes": ["Our DFT code projects the states on free atoms' orbitals, made orthogonal by Löwdin's method, and our own script averages over energy, so counts and shares are approximate.", "A shell's centre is the mean energy of the middle 80% of its filled states, over all its element's atoms, and its marks are the means around their 10% and 90% points. Its count includes its share of the bonds, so a formally empty shell has one too.", "Energies are from the valence-band top, and states are counted down to −17 eV. A shell may have gaps between its marks, so its centre is a mean and needn't be a level. Weight in a distant band can pull a mark far out, and the centre too.", "The shares of the highest filled and the lowest empty state are means over any states that are degenerate with them. Those within 0.3 eV can differ, since a flatter band nearby can outweigh that state.", "The rest of the states lies in shells that aren't named, such as most elements' outer s, or in no orbital, as between the atoms. Most metals' empty p shells aren't projected on, so their neighbours' counts and shares take in part of that weight.", "The d shell of Y is wide enough to take in part of the neighbours' states, so its weight in the filled states can be too high.", "These states are calculated without spin–orbit coupling, which would split Sn 5p.", "The remaining notes are on the crystal's structure and ground state.", "The gap in r²SCAN+rVV10 is typically 20 to 30% too narrow, by our tests."], "values": {"filled_shells": {"Y 4d": {"electrons_per_atom": 1.7, "centre_eV": null, "lower_mark_eV": null, "upper_mark_eV": -1.6}, "Sn 5s": {"electrons_per_atom": 1.9, "centre_eV": -5.48, "lower_mark_eV": -9.3, "upper_mark_eV": -0.3}, "Sn 5p": {"electrons_per_atom": 1.5, "centre_eV": null, "lower_mark_eV": null, "upper_mark_eV": -2.4}, "S 3p": {"electrons_per_atom": 4.8, "centre_eV": -2.96, "lower_mark_eV": -4.4, "upper_mark_eV": -1.6}}, "shares_within_0.3_eV_of_the_valence_band_top_percent": {"S 3p": 54, "Sn 5s": 25, "Y 4d": 13, "Sn 5p": 2, "the rest": 6}, "shares_within_0.3_eV_of_the_conduction_band_bottom_percent": {"Y 4d": 55, "Sn 5p": 32, "S 3p": 4, "the rest": 9}, "shares_of_the_highest_filled_state_percent": {"S 3p": 58, "Sn 5s": 26, "Y 4d": 12, "the rest": 5}, "shares_of_the_lowest_empty_state_percent": {"Y 4d": 92, "S 3p": 2, "the rest": 5}}, "structure": {"origin_choice": 2, "cell": {"a": 11.499}, "sites": [["Y", "16c", 0, 0, 0], ["Sn", "8b", 0.375, 0.375, 0.375], ["S", "32e", 0.2379, 0.2379, 0.2379]], "relaxed_in": "r²SCAN+rVV10", "starting_structure": "a calculated one from the Alexandria database"}, "ground_state": {"method": "r²SCAN+rVV10", "program": "our DFT code", "energy_above_hull_meV_per_atom": 93, "magnetic_order": "none"}, "notes_on_the_results": {"notes": ["Part of Y 4d lies far down, among the s bands, which pull its lower mark down to −12.5 eV, and can pull its centre too, which comes out at −4.16 eV, so neither is given as a value.", "Part of Sn 5p lies far down, among the s bands, which pull its lower mark down to −12.6 eV, and can pull its centre too, which comes out at −4.67 eV, so neither is given as a value."]}, "run_times": {"this_property": ["Our DFT code, r²SCAN+rVV10 single point with density of states (14 atoms, 4×4×4 k-mesh, 9×9×9 k-mesh for the density of states): 17 s on 16 vCPUs (AMD EPYC)."]}}